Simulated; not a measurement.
{"property": "core-level binding energies and their shifts (XPS)", "surface": "bare anatase TiO₂(101)", "species": "What this step leaves on the surface.", "step": "Dissociative adsorption, on bare anatase TiO₂(101): SiMe₃(NMe₂) dissociates at its bond to NMe₂", "equation": "SiMe₃(NMe₂) → SiMe₃* + NMe₂*", "notation": "A star marks what is bound to the surface. Me is methyl and NMe₂ is dimethylamido.", "molecules": ["SiMe₃(NMe₂), (dimethylamino)trimethylsilane (DMATMS)"], "structure_from": "r²SCAN+rVV10 in our DFT code relaxed it, after a search with a learned potential. In that functional the step's energy is -1.32 eV, where a negative one is downhill. That doesn't show that the step occurs, and the product may have lower forms.", "series": ["Core levels after a step on several surfaces: SiMe₃(NMe₂) dissociates at its bond to NMe₂, changing the surface", "Core levels after a step on bare anatase TiO₂(101): a precursor of Si dissociates at its bond to NMe₂, changing the rest of the precursor"], "slab": "The slab was cut from the bulk crystal, with 4 corrugated layers, of which the lowest is held. Its back is bare and relaxed. Here its cell has 96 O, 48 Ti, Si, 5 C, 15 H and N in all, on 1.16 nm², which makes 0.86 of the added species per nm².", "definition": "A binding energy is the energy that takes one electron out of that atom's core shell, with the other electrons relaxed and the nuclei held, as in the main line of an X-ray photoelectron spectrum (XPS). It counts from the clean face's vacuum level, with the substrate's own lines held where they are on the clean face, as spectra are aligned in practice. A measured spectrum counts from the sample's Fermi level, and so lies several eV lower, so it's the distances between the lines here, the substrate's included, that compare with one. A shift is this line less the other, so that a positive one is a higher binding energy. Its initial-state part is the change in the depth of the shell's Kohn–Sham level without a hole, and its final-state part is the rest, which is negative where the hole is better screened. Satellites, multiplets and vibrations are left out.", "method": "Plane-wave PAW DFT in VASP 6.6.1, in r²SCAN, HSE06 and PBEsol, all on that one structure, with a cutoff of 450 eV, real-space projectors, Gaussian smearing of 0.05 eV, the Γ point, and the Coulomb kernel cut off across the vacuum. The PAW files are O, Ti_sv, Si_GW, C, H and N_GW. Each energy is the difference of two self-consistent total energies, with and without the hole (ΔSCF). The hole is spherical and has no spin, and the rest of the core is frozen. The runs have no spin. The electron leaves the slab. Our own classical correction turns the thin slab, with a hole in every cell, into a thick solid with one hole. It treats the hole as a charge in a layered dielectric (after Komsa and Pasquarello, Phys. Rev. Lett. 110, 095505, 2013), whose permittivity is the slab's own answer to a field in r²SCAN. With a hole the bands' fillings are held, with few or no empty bands, so VASP's warnings of too few bands and of their order are expected. The energy is minimised until a step gains under 3 meV, or for at most 16 steps (twice, if those still gain over 30), in PBEsol from the ground state's orbitals, and then in each other functional from the last one's. That aims at the state which grows out of the ground state, though where the hole pulls an empty level down, electrons can drift into it. Charges are Bader's, from critic2, and count the hole's own. They're only a rough guide to a shift, since a hole makes its atom's basin swell, and the border between two atoms of one element moves easily. So a species' gain of Bader electrons overstates what the hole draws from the slab, most of all where its atom is bonded to the surface. A bond here is a distance within about 0.4 Å of the sum of two covalent radii. For H that is 0.3 Å, so a line's fragment may be named without an H that bridges to the surface.", "scale": "The calculation gives only differences, so each functional is made to match one measured line of each element, which no shift depends on: Si 2p3/2 at 107.1 eV in SiH4 gas (our estimate from the 107.3 eV that Ozaki et al., 2016 give for Si 2p, which we take for the doublet's centre); N 1s at 405.52 eV in NH3 gas (as given by Jana and Herbert, 2023); C 1s at 290.84 eV in CH4 gas (as given by Wang and Chong, 2025); Ti 2p3/2 at 453.8 eV from the Fermi level in titanium (as given by the X-Ray Data Booklet), with HSE06 made to match r²SCAN on TiCl4 gas instead; O 1s at 539.9 eV in H2O gas (as given by Ozaki et al., 2016). ", "known_errors": "Our lab check was on OH, water and small molecules on oxides, half of them on TiO₂. r²SCAN missed 14 measured shifts between two lines of one element in one sample by 0.30 eV on average, or 11% of their mean size (HSE06 by 0.31 eV and PBEsol by 0.29 eV), and by 1.1 at most, and had the right sign in 14 of the 14 of 0.2 eV or more. It missed 4 distances between lines of unlike elements by 0.34 eV on average, or 0.16% (HSE06 by 0.26 eV and PBEsol by 0.53 eV), and by 0.5 at most. That met our own marks. It had no case like this one, with such a species on this sort of substrate, so these values' errors may be larger. A transition metal's own line in a compound is less sure: r²SCAN missed 6 measured shifts of Ti, Cr, Fe and Co between gases by 0.45 eV on average, or 18% (HSE06 by 0.30 eV). The scale of Ti is set in a metallic crystal, and carries over to other materials less well. On such scales r²SCAN's binding energies of gases were off from measurements by -0.1 to +0.1 eV for Sn, -1.2 to -0.3 eV for Ti, -1.1 to -0.3 eV for Cr, +0.3 to +0.4 eV for Fe and +0.2 to +0.9 eV for Co (at most 0.3%), and no other element was tested. A distance between such a line and another element's has that error too, and shifts between like compounds should be surer. On the molecules by which we chose the PAW files, r²SCAN's shifts differed on average from those of all-electron PySCF, whose whole core relaxes, by 0.18 eV for Si (7%; 6 molecules; 0.11 eV in the final-state part alone), 0.04 eV for N (1%; 8 molecules; 0.02 eV in the final-state part alone), 0.05 eV for C (1%; 10 molecules; 0.03 eV in the final-state part alone), 0.09 eV for Ti (3%; 3 molecules; 0.10 eV in the final-state part alone) and 0.03 eV for O (2%; 8 molecules; 0.05 eV in the final-state part alone). In tests on a few insulators and semiconductors, a line moved by 0.03 eV on average and 0.16 at most with the holes twice as far apart, at the same coverage (21 holes, in PBEsol); by 0.03 eV on average and 0.10 at most with a thicker slab (9 holes, in PBEsol); by 0.01 eV on average and 0.08 at most with a finer k-mesh (15 holes, in PBEsol); by 0.03 eV on average and 0.13 at most with a cutoff of 600 eV and exact projectors (9 holes, in r²SCAN). Between our thin slabs of one compound, the distance of the substrate's own lines from each other varies by up to about 0.4 eV (0.7 in SrTiO₃). No shift of a surface species from a free molecule was checked against measurements, and such a one also has the error of the face's vacuum level. The lines are for this coverage, and include the field of the species in the other cells. In three PBEsol tests outside metals, a quarter of the coverage moved a line by 0.14 to 0.37 eV, or 14 to 27% of the species' change to the vacuum level. A line also depends on its structure: bonds 0.02 Å shorter moved one molecule's Hf 4f by 0.22 eV.", "substrate": {"about": "Its own lines are of a hole on one atom near the clean slab's middle, which is only 6 Å under its outermost atoms, moved by their initial-state shifts to the mean of that element's atoms there.", "binding_energy_eV": {"Ti 2p3/2": {"r²SCAN": 463.4, "HSE06": 463.7, "PBEsol": 462.98}, "O 1s": {"r²SCAN": 535.58, "HSE06": 535.64, "PBEsol": 535.67}}, "electronic_permittivity_in_the_slab's_middle_in_r²SCAN": 5.4, "change_of_the_vacuum_level_from_the_clean_face's_in_r²SCAN_eV": -0.87}, "lines": [{"line": "Si 2p3/2", "atom": "Si1", "which_is": "Si in C3H9Si, bonded to 3 C, and to O of the surface", "atoms_like_it_with_itself": 1, "bond_lengths_ang": {"C": [1.86, 1.87, 1.88], "surface O": [1.68]}, "height_over_the_clean_face's_outermost_heavy_atom_ang": 1.7, "binding_energy_eV": {"r²SCAN": 106.31, "HSE06": 106.37, "PBEsol": 106.23}, "shifts": [{"from": "free SiMe3(NMe2)'s Si bonded to N and 3 C", "eV": {"r²SCAN": 0.45, "HSE06": 0.5, "PBEsol": 0.37}, "initial-state_part_in_r²SCAN_eV": 1.6, "final-state_part_in_r²SCAN_eV": -1.15}], "in_r²SCAN": {"bader_charge_without_and_with_the_hole_e": [2.88, 2.16], "species'_gain_of_bader_electrons_with_the_hole": 0.26, "correction_for_the_hole's_images_already_included_eV": 3.55}}, {"line": "N 1s", "atom": "N2", "which_is": "N in C2H6N, bonded to 2 C, and to Ti of the surface", "atoms_like_it_with_itself": 1, "bond_lengths_ang": {"C": [1.45, 1.45], "surface Ti": [1.9]}, "height_over_the_clean_face's_outermost_heavy_atom_ang": 1.3, "binding_energy_eV": {"r²SCAN": 403.06, "HSE06": 403.14, "PBEsol": 403.22}, "shifts": [{"from": "free SiMe3(NMe2)'s N bonded to 2 C and Si", "eV": {"r²SCAN": -0.68, "HSE06": -0.63, "PBEsol": -0.66}, "initial-state_part_in_r²SCAN_eV": 1.53, "final-state_part_in_r²SCAN_eV": -2.21}], "in_r²SCAN": {"bader_charge_without_and_with_the_hole_e": [-1.19, -1.17], "species'_gain_of_bader_electrons_with_the_hole": 0.45, "correction_for_the_hole's_images_already_included_eV": 3.38}}, {"line": "C 1s", "atom": "C3", "which_is": "C in C3H9Si, bonded to 3 H and Si", "atoms_like_it_with_itself": 3, "bond_lengths_ang": {"H": [1.09, 1.09, 1.1], "Si": [1.87]}, "height_over_the_clean_face's_outermost_heavy_atom_ang": 2.1, "binding_energy_eV": {"r²SCAN": 289.56, "HSE06": 289.62, "PBEsol": 289.55}, "shifts": [{"from": "free SiMe3(NMe2)'s C bonded to 3 H and Si", "eV": {"r²SCAN": -0.11, "HSE06": -0.07, "PBEsol": -0.19}, "initial-state_part_in_r²SCAN_eV": 1.13, "final-state_part_in_r²SCAN_eV": -1.24}], "in_r²SCAN": {"bader_charge_without_and_with_the_hole_e": [-0.77, -1.41], "species'_gain_of_bader_electrons_with_the_hole": 0.12, "range_of_the_like_atoms'_initial-state_shifts_from_this_one_eV": [-0.14, 0.05], "correction_for_the_hole's_images_already_included_eV": 3.59}}, {"line": "C 1s", "atom": "C4", "which_is": "C in C2H6N, bonded to 3 H and N", "atoms_like_it_with_itself": 2, "bond_lengths_ang": {"H": [1.09, 1.1, 1.1], "N": [1.45]}, "height_over_the_clean_face's_outermost_heavy_atom_ang": 2.0, "binding_energy_eV": {"r²SCAN": 290.53, "HSE06": 290.57, "PBEsol": 290.51}, "shifts": [{"from": "free SiMe3(NMe2)'s C bonded to 3 H and N", "eV": {"r²SCAN": -0.63, "HSE06": -0.61, "PBEsol": -0.64}, "initial-state_part_in_r²SCAN_eV": 0.82, "final-state_part_in_r²SCAN_eV": -1.45}], "in_r²SCAN": {"bader_charge_without_and_with_the_hole_e": [0.38, -0.78], "species'_gain_of_bader_electrons_with_the_hole": 0.26, "range_of_the_like_atoms'_initial-state_shifts_from_this_one_eV": [0.0, 0.24], "correction_for_the_hole's_images_already_included_eV": 3.53}}, {"line": "Ti 2p3/2", "atom": "Ti5", "which_is": "surface Ti bonded to 5 O, and to N of the species", "atoms_like_it_with_itself": 1, "bond_lengths_ang": {"O": [1.94, 2.01, 2.01, 2.06, 2.16], "species N": [1.9]}, "height_over_the_clean_face's_outermost_heavy_atom_ang": -0.4, "binding_energy_eV": {"r²SCAN": 462.96, "HSE06": 463.07, "PBEsol": 462.58}, "shifts": [{"from": "the substrate's own line", "eV": {"r²SCAN": -0.44, "HSE06": -0.63, "PBEsol": -0.4}, "initial-state_part_in_r²SCAN_eV": -0.39, "final-state_part_in_r²SCAN_eV": -0.05}], "in_r²SCAN": {"bader_charge_without_and_with_the_hole_e": [2.25, 2.02], "correction_for_the_hole's_images_already_included_eV": 3.32}}, {"line": "O 1s", "atom": "O6", "which_is": "surface O bonded to 2 Ti, and to Si of the species", "atoms_like_it_with_itself": 1, "bond_lengths_ang": {"Ti": [2.03, 2.06], "species Si": [1.68]}, "height_over_the_clean_face's_outermost_heavy_atom_ang": 0.2, "binding_energy_eV": {"r²SCAN": 536.48, "HSE06": 536.51, "PBEsol": 536.49}, "shifts": [{"from": "the substrate's own line", "eV": {"r²SCAN": 0.9, "HSE06": 0.87, "PBEsol": 0.82}, "initial-state_part_in_r²SCAN_eV": 0.14, "final-state_part_in_r²SCAN_eV": 0.76}], "in_r²SCAN": {"bader_charge_without_and_with_the_hole_e": [-1.44, -0.88], "correction_for_the_hole's_images_already_included_eV": 3.34}}], "agreement_of_the_functionals": {"shifts_whose_sign_they_agree_on": 5, "shifts_whose_sign_they_disagree_on": 0, "other_shifts_within_0.1_eV_of_zero_in_one_or_more": 1, "their_mean_span": "0.10 eV, or 19% of the shifts' mean size"}, "clean_face's_top_atoms'_binding_energies_in_r²SCAN_eV": ["O bonded to 2 Ti, 0.0 Å deep: 535.58", "Ti bonded to 5 O, 0.9 Å deep: 463.26", "O bonded to 3 Ti, 0.6 Å deep: 535.92", "Ti bonded to 6 O, 1.4 Å deep: 463.46", "O bonded to 3 Ti, 1.4 Å deep: 535.66", "O bonded to 3 Ti, 2.4 Å deep: 536.18"], "structure": {"about": "In Å, with z along the outward normal. The atoms with lines are numbered, and the rest of the species and the slab's nearest atoms follow.", "cell_ang": [[11.325, 0.0, 0.0], [0.0, 10.247, 0.0], [0.0, 0.0, 27.0]], "atoms": ["Si1 0.00 0.00 0.00", "N2 0.56 -3.41 -0.42", "C3 1.65 0.82 0.36", "C4 -0.28 -4.36 0.29", "Ti5 0.20 -2.71 -2.15", "O6 0.12 -0.76 -1.50", "H 2.48 0.26 -0.08", "H 1.68 1.84 -0.02", "H 1.82 0.89 1.43", "C -1.37 1.28 0.03", "H -1.69 1.42 1.07", "H -2.26 0.94 -0.51", "H -1.05 2.27 -0.30", "C -0.48 -1.18 1.36", "H -1.36 -1.76 1.08", "H -0.75 -0.57 2.23", "H 0.30 -1.86 1.67", "C 1.86 -3.27 0.22", "H 2.35 -2.34 -0.06", "H 2.51 -4.11 -0.05", "H 1.75 -3.29 1.31", "H -1.28 -4.38 -0.12", "H -0.33 -4.09 1.35", "H 0.15 -5.37 0.21", "O -1.70 -3.08 -2.27", "O 0.21 -4.45 -3.15", "O 2.16 -3.00 -2.52", "Ti 0.22 0.23 -3.26", "O 0.22 -1.52 -3.95", "O -1.70 -6.05 -1.77", "Ti -1.66 -7.67 -2.62", "O 0.23 -8.13 -2.44", "O 3.98 -0.96 -1.73", "O -3.56 -8.17 -2.41", "O -3.54 -0.93 -1.73", "O 2.10 -6.03 -1.77", "O -1.67 0.63 -3.16", "Ti 2.10 -7.64 -2.62", "O 2.10 0.61 -3.11", "Ti -3.56 0.23 -3.16", "Ti 2.11 -4.85 -3.21", "Ti -1.67 -4.88 -3.19", "Ti 4.02 -2.55 -2.63", "O 3.99 -8.17 -2.38", "Ti 3.99 0.23 -3.14", "O 4.02 -4.51 -3.16"]}, "run_times": ["the ground state of a slab in VASP, in PBEsol and then r²SCAN and then HSE06, with its answer to a field (166 atoms): 5,049 s on 16 vCPUs (AMD EPYC).", "a core hole of a slab in VASP, in PBEsol and then r²SCAN and then HSE06, 6 runs (166 atoms): 1,968 to 3,340 s each on 16 vCPUs (AMD EPYC, Intel Xeon)."]}